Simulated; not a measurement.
{"formula": "YSc2Ru2", "space_group": "P4/mbm", "property": "Bader charges", "method": {"name": "r²SCAN, with Bader's analysis of the density", "program": "our DFT code", "known_error": "In our tests on over 100 crystals, our DFT code's and VASP's mean charges of an element differed by 0.01 e in the median, and by about 0.3 e at most, in perchlorates, where our DFT code's match a calculation with all the electrons."}, "notes": ["A Bader charge is not an oxidation state: in a salt it's usually smaller, and in an alloy it also counts how the atoms share the space.", "Our own script averages the atoms' charges, and gives any maximum of the density on a bond between two like atoms of a non-metal or metalloid to those atoms.", "Electrons between the atoms, as in an electride, count as an atom's unless the density has a maximum there."], "values": {"mean_charges_e": {"Y": 1.26, "Sc": 1.45, "Ru": -2.08}, "mean_basin_volumes_Å3": {"Y": 17.6, "Sc": 11.2, "Ru": 28.3}}, "structure": {"cell": {"a": 7.656, "c": 3.297}, "sites": [["Y", "2a", 0, 0, 0], ["Sc", "4h", 0.1418, 0.6418, 0.5], ["Ru", "4g", 0.345, 0.845, 0]], "relaxed_in": "r²SCAN", "starting_structure": "a calculated one from the Alexandria database"}, "ground_state": {"method": "r²SCAN", "program": "our DFT code", "energy_above_hull_meV_per_atom": 112, "magnetic_order": "none"}, "run_times": {"this_property": ["Our DFT code, r²SCAN single point with Bader charges (10 atoms, 450 k-points): 34 s on 4 vCPUs (Intel Xeon)."]}}